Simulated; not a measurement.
{"formula": "InGaAsP", "space_group": "R3m", "property": "piezoelectric response", "method": {"name": "r²SCAN+rVV10, from the Berry phases and stresses of strained cells, the Born charges and the vibrations at Γ, at 0 K, with the response to a field in r²SCAN", "program": "dft", "known_error": "In our tests of r²SCAN on three crystals like wurtzite, d₃₃ was 2 to 20% from the measured one, and a soft crystal's coefficients, or those whose electrons' and atoms' parts largely cancel, can be much further off."}, "notes": ["The coefficients are the independent ones of one domain, in Voigt's notation, with x along a and y in the plane of a and b. e is for a held strain, and d for a free crystal. Both change sign in the inverted crystal."], "caution": "Some of these results are doubtful; see the notes after them.", "values": {"largest_longitudinal_e_C_per_m2": 0.17, "largest_longitudinal_d_pC_per_N": 1.8, "largest_shear_d_pC_per_N": 3.4, "size_of_hydrostatic_d_pC_per_N": 0.1, "largest_longitudinal_g_mV_m_per_N": 14.5, "largest_thickness_coupling_k2_percent": 0.2, "largest_shear_thickness_coupling_k2_percent": 0.4, "largest_clamped_film_e31f_C_per_m2": 0.17, "largest_harvesting_figure_GPa": 0.24, "e_C_per_m2": {"e15": 0.07, "e22": 0.14, "e31": 0.07, "e33": -0.14}, "d_pC_per_N": {"d15": 0.9, "d22": 1.6, "d31": 0.7, "d33": -1.3}, "elastic_constants_GPa": {"C11": 124, "C12": 42.2, "C13": 38.9, "C33": 148, "C44": 34.1, "C14": -11.0}}, "structure": {"cell": {"a": 4.065, "c": 20.116}, "sites": [["In", "3a", 0, 0, 0], ["Ga", "3a", 0, 0, 0.4948], ["As", "3a", 0, 0, 0.6158], ["P", "3a", 0, 0, 0.1266]], "relaxed_in": "r²SCAN+rVV10", "starting_structure": "a calculated one from the Alexandria database"}, "ground_state": {"method": "r²SCAN+rVV10", "program": "dft", "energy_above_hull_meV_per_atom": 88, "magnetic_order": "none"}, "notes_on_the_results": {"notes": ["The longitudinal e is largest in size along (x, y, z) = (0.00, 0.96, 0.28), at +0.17 C/m². Of that, +0.97 comes from the electrons with the atoms held, and −0.80 from the atoms' shifts, to which the vibration at 237 cm⁻¹ (63% As and 37% In, by kinetic energy) gives −0.46.", "A plate's most nearly longitudinal thickness vibration has a coupling k² of up to 0.2%, with the plate's normal along (x, y, z) = (0.00, 0.96, 0.26). Along it, the static permittivity with the cell held is 14.2, and the stiffness against stretching is 133 GPa. A shear thickness vibration's k² is up to 0.4%, with the normal along a. Its motion is along (x, y, z) = (0.00, 0.81, −0.59), with an e of 0.15 C/m² in size and a stiffness at zero field of 49.1 GPa. The static permittivity along that normal is 14.2.", "In a film that its substrate holds in the plane, the transverse coefficient e₃₁,f, which is the charge on its faces for a stretch in the plane, is up to 0.17 C/m² in size, with the film's normal along (x, y, z) = (0.00, −0.89, 0.45). With that normal, e₃₁,f is +0.17 C/m² for a stretch along (x, y, z) = (1.00, 0.00, 0.00), against −0.10 for one across that. Of the +0.17, +0.81 comes from the electrons with the atoms held, and −0.64 from the atoms' shifts. The harvesting figure e₃₁,f²/ε is up to 0.24 GPa, with the normal along (x, y, z) = (0.00, −0.88, 0.47), where the film's relative permittivity is 14.1.", "In size, the largest longitudinal d is 1.8 pC/N, along (x, y, z) = (0.00, 0.97, 0.23). The largest voltage coefficient g of a plate with electrodes on its faces, which is d over the free crystal's permittivity, both along its normal, is 14.5 mV m/N, along (x, y, z) = (0.00, 0.97, 0.24). The largest shear coefficient of any cut is 3.4 pC/N in size, with the field along a, and the shear in a plane that contains the field. The hydrostatic coefficient, which is the polarisation that an equal pressure on all sides gives, is 0.1 pC/N in size. For a field along the polar axis, in whichever sense gives the larger result, the least of the three principal strain coefficients is −0.7 pC/N. That is no further from zero than its error of 0.8 pC/N, so its sign isn't settled.", "The electrons' and the atoms' parts largely cancel, so e and the figures that follow from it are rough.", "The remaining notes are on the crystal's structure and ground state.", "In r²SCAN+rVV10, a gap as narrow as this crystal's is often half the real one, or less."]}, "run_times": {"this_property": ["r²SCAN+rVV10 finite-difference Γ-point phonons with their ground state (4 atoms, 500 k-points): 19 s on 16 vCPUs (AMD EPYC).", "r²SCAN DFPT permittivity and Born charges with their ground state (4 atoms, 500 k-points, further k-points of its own for the field's response): 92 s on 16 vCPUs (Intel Xeon).", "r²SCAN+rVV10 single point with Berry-phase polarisation (4 atoms, 11×11×11 k-mesh): 22 s on 4 vCPUs (AMD EPYC).", "r²SCAN+rVV10 single point with Berry-phase polarisation, 4 runs (4 atoms, 11×11×11 k-mesh): 12 to 15 s each on 16 vCPUs (AMD EPYC), summing to 52 s.", "Together these used 45 vCPU-minutes."]}}